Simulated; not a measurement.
{"material": "Al₀.₄₃₇₅Ga₀.₅₆₂₅N/In₀.₁₂₅Ga₀.₈₇₅N on ZnO(0001)", "family": "junctions of wurtzite nitrides and oxides", "design": {"substrate": "ZnO", "face": "0001", "first": "Al0.4375Ga0.5625N", "second": "In0.125Ga0.875N"}, "junction": "Al₀.₄₃₇₅Ga₀.₅₆₂₅N/In₀.₁₂₅Ga₀.₈₇₅N on ZnO(0001)", "substrate": "ZnO", "face": "0001", "method": "VASP. Each layer is strained to the substrate's lattice and relaxed in r²SCAN+rVV10. Its band edges are HSE06's, plus the shift that spin–orbit coupling gives the valence edge in r²SCAN. A superlattice of the two, relaxed in r²SCAN, lines them up. An alloy's conduction edge is the centre of its lowest unfolded valley.", "check_against_measurements": {"summary": "Against ten measured wurtzite junctions, all with GaN or ZnO as one side, changes in the barrier for holes were worse than predicting none. That comes from ScAlN on GaN, which missed a second-hand value (Jin et al., 2020, as quoted by Lonergan et al., 2026) by 0.79 eV. Our DFT code gives the same barrier within 0.01, and the cause is unchecked. Scandium was left out of these rules after that was seen. The other nine missed by 0.07 on average, where their measured barriers average only 0.11 and none is over 0.25, so they miss the bar too. Of four barriers for electrons, two came out at about half the measured value, and one at over twice it. Larger barriers are unchecked, and the gaps weren't scored.", "properties": {"barrier for electrons": {"bar": "missed, with only four measured junctions against the six needed, which were 0.18 eV off on barriers that average 0.33", "least_change_taken_as_resolved": "0.35 eV"}, "barrier for holes": {"bar": "missed, with an error in a change of 0.25 eV, or 0.09 without one junction with scandium, where predicting no change has 0.17 and the bar is half of that", "least_change_taken_as_resolved": "0.35 eV"}}, "failed": {"barrier for holes, counting one junction with scandium, which was then left out of the family": "an error in a change of 0.25 eV, against a bar of 0.09 and 0.17 for predicting no change"}}, "limits": "The atoms are at rest and the interfaces abrupt. Each layer is taken as coherent and uniform, whether or not it could be grown so. This method's gaps are mostly too small, by up to about 0.3 eV in cubic III–V compounds, 0.5 in cubic II–VI ones and 0.9 in ZnO, so it can close a narrow gap that is really open. On this polar face the layers' polarisation gives them fields. The barriers are the steps at the interfaces, without those. An alloy's small cell can split its top valence bands without any strain, which lifts its valence edge. The small cell also mixes the valleys, so the conduction edge can lie 0.3 eV above the cell's lowest level, and is then uncertain by about 0.1. The line-up is the mean over two cuts of the alloy's cell, of which the first is shown.", "definition": "A barrier is the step in energy that a carrier meets in passing from the first layer into the second, as the mean of the superlattice's two interfaces. For electrons it is the second layer's conduction edge less the first's, and for holes the first layer's valence edge less the second's.", "barriers_eV": {"HSE06": {"electrons": -0.787, "holes": -0.281}, "HSE06 with spin–orbit coupling": {"electrons": -0.787, "holes": -0.277}}, "alignment_as_calculated": "of type I, with both carriers in the second layer, though its smaller barrier is near enough to zero for the method's error to change the type", "fields_along_0001_in_the_superlattices_layers_MV_per_cm": [3.0, -2.8], "first_layer": {"material": "Al0.4375Ga0.5625N", "cell": "one special quasirandom structure of 32 atoms", "unstrained_a_by_Vegards_law_A": 3.147, "mean_strain_in_plane_percent": 2.57, "strain_along_growth_axis_percent": -1.18, "mean_tensile_stress_in_plane_GPa": 11.2, "mean_bond_lengths_A": {"Al–N": 1.919, "Ga–N": 1.97}, "band_gap_eV": {"HSE06": 3.748, "HSE06 with spin–orbit coupling": 3.75}, "HSE06_valleys_above_conduction_edge_eV": {"Γ": [0.0], "U": [1.83, 1.83, 1.84], "M": [2.33, 2.28, 2.31], "K": [2.63]}, "r2SCAN_splitting_of_top_two_valence_bands_by_strain_and_the_cells_low_symmetry_eV": 0.236, "structure_before_relaxing": {"cell_A": [[6.456, 0.0, 0.0], [-3.228, 5.591, 0.0], [0.0, 0.0, 10.024]], "symbols": ["Al", "N", "Al", "N", "Ga", "N", "Ga", "N", "Al", "N", "Al", "N", "Ga", "N", "Ga", "N", "Ga", "N", "Ga", "N", "Al", "N", "Ga", "N", "Ga", "N", "Al", "N", "Ga", "N", "Al", "N"], "positions_A": [[0.0, 1.864, 1.253], [0.0, 1.864, 3.132], [1.614, 0.932, 3.759], [1.614, 0.932, 0.626], [0.0, 1.864, 6.265], [0.0, 1.864, 8.144], [1.614, 0.932, 8.771], [1.614, 0.932, 5.638], [-1.614, 4.659, 1.253], [-1.614, 4.659, 3.132], [0.0, 3.727, 3.759], [0.0, 3.727, 0.626], [-1.614, 4.659, 6.265], [-1.614, 4.659, 8.144], [0.0, 3.727, 8.771], [0.0, 3.727, 5.638], [3.228, 1.864, 1.253], [3.228, 1.864, 3.132], [4.842, 0.932, 3.759], [4.842, 0.932, 0.626], [3.228, 1.864, 6.265], [3.228, 1.864, 8.144], [4.842, 0.932, 8.771], [4.842, 0.932, 5.638], [1.614, 4.659, 1.253], [1.614, 4.659, 3.132], [3.228, 3.727, 3.759], [3.228, 3.727, 0.626], [1.614, 4.659, 6.265], [1.614, 4.659, 8.144], [3.228, 3.727, 8.771], [3.228, 3.727, 5.638]]}, "structure_after_relaxing": {"cell_A": [[6.456, 0.0, 0.0], [-3.228, 5.591, 0.0], [0.0, 0.0, 10.058]], "symbols": ["Al", "N", "Al", "N", "Ga", "N", "Ga", "N", "Al", "N", "Al", "N", "Ga", "N", "Ga", "N", "Ga", "N", "Ga", "N", "Al", "N", "Ga", "N", "Ga", "N", "Al", "N", "Ga", "N", "Al", "N"], "positions_A": [[0.004, 1.864, 1.255], [0.036, 1.881, 3.156], [1.613, 0.929, 3.734], [1.579, 0.909, 0.696], [0.008, 1.867, 6.241], [0.004, 1.867, 8.192], [1.617, 0.93, 8.787], [1.651, 0.949, 5.638], [-1.62, 4.658, 1.253], [-1.62, 4.659, 3.165], [-0.005, 3.727, 3.72], [-0.038, 3.708, 0.707], [-1.615, 4.659, 6.243], [-1.648, 4.64, 8.204], [-0.005, 3.728, 8.8], [-0.002, 3.729, 5.617], [3.225, 1.871, 1.245], [3.192, 1.888, 3.197], [4.843, 0.935, 3.747], [4.876, 0.954, 0.68], [3.22, 1.869, 6.251], [3.221, 1.906, 8.163], [4.837, 0.936, 8.774], [4.807, 0.951, 5.704], [1.623, 4.655, 1.242], [1.62, 4.619, 3.201], [3.234, 3.728, 3.748], [3.268, 3.747, 0.621], [1.615, 4.649, 6.251], [1.645, 4.635, 8.219], [3.231, 3.724, 8.778], [3.231, 3.687, 5.644]]}}, "second_layer": {"material": "In0.125Ga0.875N", "cell": "one special quasirandom structure of 32 atoms", "unstrained_a_by_Vegards_law_A": 3.227, "mean_strain_in_plane_percent": 0.03, "strain_along_growth_axis_percent": 0.03, "mean_tensile_stress_in_plane_GPa": 0.1, "mean_bond_lengths_A": {"Ga–N": 1.957, "In–N": 2.102}, "band_gap_eV": {"HSE06": 2.681, "HSE06 with spin–orbit coupling": 2.685}, "HSE06_valleys_above_conduction_edge_eV": {"Γ": [0.0], "U": [2.45, 2.42, 2.45], "M": [3.43, 3.42, 3.43], "K": [3.48]}, "r2SCAN_splitting_of_top_two_valence_bands_by_strain_and_the_cells_low_symmetry_eV": 0.019, "structure_before_relaxing": {"cell_A": [[6.456, 0.0, 0.0], [-3.228, 5.591, 0.0], [0.0, 0.0, 10.494]], "symbols": ["In", "N", "Ga", "N", "Ga", "N", "Ga", "N", "Ga", "N", "In", "N", "Ga", "N", "Ga", "N", "Ga", "N", "Ga", "N", "Ga", "N", "Ga", "N", "Ga", "N", "Ga", "N", "Ga", "N", "Ga", "N"], "positions_A": [[0.0, 1.864, 1.312], [0.0, 1.864, 3.279], [1.614, 0.932, 3.935], [1.614, 0.932, 0.656], [0.0, 1.864, 6.559], [0.0, 1.864, 8.526], [1.614, 0.932, 9.182], [1.614, 0.932, 5.903], [-1.614, 4.659, 1.312], [-1.614, 4.659, 3.279], [0.0, 3.727, 3.935], [0.0, 3.727, 0.656], [-1.614, 4.659, 6.559], [-1.614, 4.659, 8.526], [0.0, 3.727, 9.182], [0.0, 3.727, 5.903], [3.228, 1.864, 1.312], [3.228, 1.864, 3.279], [4.842, 0.932, 3.935], [4.842, 0.932, 0.656], [3.228, 1.864, 6.559], [3.228, 1.864, 8.526], [4.842, 0.932, 9.182], [4.842, 0.932, 5.903], [1.614, 4.659, 1.312], [1.614, 4.659, 3.279], [3.228, 3.727, 3.935], [3.228, 3.727, 0.656], [1.614, 4.659, 6.559], [1.614, 4.659, 8.526], [3.228, 3.727, 9.182], [3.228, 3.727, 5.903]]}, "structure_after_relaxing": {"cell_A": [[6.456, 0.0, 0.0], [-3.228, 5.591, 0.0], [0.0, 0.0, 10.499]], "symbols": ["In", "N", "Ga", "N", "Ga", "N", "Ga", "N", "Ga", "N", "In", "N", "Ga", "N", "Ga", "N", "Ga", "N", "Ga", "N", "Ga", "N", "Ga", "N", "Ga", "N", "Ga", "N", "Ga", "N", "Ga", "N"], "positions_A": [[-0.0, 1.85, 1.287], [-0.0, 1.759, 3.398], [1.619, 0.919, 3.966], [1.72, 0.885, 0.585], [0.0, 1.84, 6.599], [0.0, 1.853, 8.567], [1.637, 0.926, 9.152], [1.62, 0.92, 5.935], [-1.62, 4.674, 1.262], [-1.708, 4.722, 3.216], [0.0, 3.761, 3.983], [0.0, 3.839, 0.604], [-1.635, 4.659, 6.6], [-1.632, 4.657, 8.545], [-0.0, 3.745, 9.149], [-0.0, 3.727, 6.101], [3.228, 1.853, 1.302], [3.228, 1.861, 3.291], [4.837, 0.919, 3.966], [4.736, 0.885, 0.585], [3.228, 1.868, 6.549], [3.228, 1.875, 8.503], [4.819, 0.926, 9.152], [4.836, 0.92, 5.935], [1.62, 4.674, 1.262], [1.708, 4.722, 3.216], [3.228, 3.742, 3.909], [3.228, 3.715, 0.649], [1.635, 4.659, 6.6], [1.632, 4.657, 8.545], [3.228, 3.718, 9.186], [3.228, 3.729, 5.891]]}}, "superlattice_before_relaxing": {"cell_A": [[6.456, 0.0, 0.0], [-3.228, 5.591, 0.0], [0.0, 0.0, 30.836]], "symbols": ["Al", "N", "Al", "N", "Ga", "N", "Ga", "N", "Al", "N", "Al", "N", "Ga", "N", "Ga", "N", "Ga", "N", "Ga", "N", "Al", "N", "Ga", "N", "Ga", "N", "Al", "N", "Ga", "N", "Al", "N", "Al", "N", "Al", "N", "Al", "N", "Al", "N", "Ga", "N", "Ga", "N", "Ga", "N", "Al", "N", "In", "N", "Ga", "N", "Ga", "N", "Ga", "N", "Ga", "N", "In", "N", "Ga", "N", "Ga", "N", "Ga", "N", "Ga", "N", "Ga", "N", "Ga", "N", "Ga", "N", "Ga", "N", "Ga", "N", "Ga", "N", "In", "N", "Ga", "N", "Ga", "N", "In", "N", "Ga", "N", "Ga", "N", "Ga", "N", "Ga", "N"], "positions_A": [[0.004, 1.864, 1.255], [0.036, 1.881, 3.156], [1.613, 0.929, 3.734], [1.579, 0.909, 0.696], [0.008, 1.867, 6.241], [0.004, 1.867, 8.192], [1.617, 0.93, 8.787], [1.651, 0.949, 5.638], [-1.62, 4.658, 1.253], [-1.62, 4.659, 3.165], [-0.005, 3.727, 3.72], [-0.038, 3.708, 0.707], [-1.615, 4.659, 6.243], [-1.648, 4.64, 8.204], [-0.005, 3.728, 8.8], [-0.002, 3.729, 5.617], [3.225, 1.871, 1.245], [3.192, 1.888, 3.197], [4.843, 0.935, 3.747], [4.876, 0.954, 0.68], [3.22, 1.869, 6.251], [3.221, 1.906, 8.163], [4.837, 0.936, 8.774], [4.807, 0.951, 5.704], [1.623, 4.655, 1.242], [1.62, 4.619, 3.201], [3.234, 3.728, 3.748], [3.268, 3.747, 0.621], [1.615, 4.649, 6.251], [1.645, 4.635, 8.219], [3.231, 3.724, 8.778], [3.231, 3.687, 5.644], [0.004, 1.864, 11.313], [0.036, 1.881, 13.214], [1.613, 0.929, 13.792], [1.579, 0.909, 10.754], [-1.62, 4.658, 11.311], [-1.62, 4.659, 13.223], [-0.005, 3.727, 13.778], [-0.038, 3.708, 10.766], [3.225, 1.871, 11.303], [3.192, 1.888, 13.255], [4.843, 0.935, 13.805], [4.876, 0.954, 10.738], [1.623, 4.655, 11.301], [1.62, 4.619, 13.259], [3.234, 3.728, 13.806], [3.268, 3.747, 10.679], [-0.0, 1.85, 16.374], [-0.0, 1.759, 18.485], [1.619, 0.919, 19.053], [1.72, 0.885, 15.673], [0.0, 1.84, 21.686], [0.0, 1.853, 23.654], [1.637, 0.926, 24.239], [1.62, 0.92, 21.022], [-1.62, 4.674, 16.349], [-1.708, 4.722, 18.303], [0.0, 3.761, 19.07], [0.0, 3.839, 15.691], [-1.635, 4.659, 21.687], [-1.632, 4.657, 23.632], [-0.0, 3.745, 24.236], [-0.0, 3.727, 21.188], [3.228, 1.853, 16.389], [3.228, 1.861, 18.378], [4.837, 0.919, 19.053], [4.736, 0.885, 15.673], [3.228, 1.868, 21.636], [3.228, 1.875, 23.59], [4.819, 0.926, 24.239], [4.836, 0.92, 21.022], [1.62, 4.674, 16.349], [1.708, 4.722, 18.303], [3.228, 3.742, 18.996], [3.228, 3.715, 15.736], [1.635, 4.659, 21.687], [1.632, 4.657, 23.632], [3.228, 3.718, 24.273], [3.228, 3.729, 20.978], [-0.0, 1.85, 26.874], [-0.0, 1.759, 28.984], [1.619, 0.919, 29.552], [1.72, 0.885, 26.172], [-1.62, 4.674, 26.848], [-1.708, 4.722, 28.802], [0.0, 3.761, 29.569], [0.0, 3.839, 26.19], [3.228, 1.853, 26.888], [3.228, 1.861, 28.877], [4.837, 0.919, 29.552], [4.736, 0.885, 26.172], [1.62, 4.674, 26.848], [1.708, 4.722, 28.802], [3.228, 3.742, 29.495], [3.228, 3.715, 26.235]]}, "superlattice_after_relaxing": {"cell_A": [[6.456, 0.0, 0.0], [-3.228, 5.591, 0.0], [0.0, 0.0, 30.836]], "symbols": ["Al", "N", "Al", "N", "Ga", "N", "Ga", "N", "Al", "N", "Al", "N", "Ga", "N", "Ga", "N", "Ga", "N", "Ga", "N", "Al", "N", "Ga", "N", "Ga", "N", "Al", "N", "Ga", "N", "Al", "N", "Al", "N", "Al", "N", "Al", "N", "Al", "N", "Ga", "N", "Ga", "N", "Ga", "N", "Al", "N", "In", "N", "Ga", "N", "Ga", "N", "Ga", "N", "Ga", "N", "In", "N", "Ga", "N", "Ga", "N", "Ga", "N", "Ga", "N", "Ga", "N", "Ga", "N", "Ga", "N", "Ga", "N", "Ga", "N", "Ga", "N", "In", "N", "Ga", "N", "Ga", "N", "In", "N", "Ga", "N", "Ga", "N", "Ga", "N", "Ga", "N"], "positions_A": [[0.005, 1.845, 1.271], [0.035, 1.862, 3.166], [1.612, 0.927, 3.756], [1.585, 0.896, 0.676], [0.007, 1.865, 6.253], [0.003, 1.866, 8.197], [1.613, 0.929, 8.803], [1.652, 0.948, 5.649], [-1.626, 4.662, 1.295], [-1.633, 4.661, 3.191], [-0.007, 3.718, 3.719], [-0.038, 3.71, 0.837], [-1.613, 4.655, 6.252], [-1.648, 4.639, 8.207], [-0.007, 3.726, 8.812], [-0.004, 3.723, 5.615], [3.225, 1.866, 1.239], [3.189, 1.885, 3.194], [4.839, 0.933, 3.772], [4.872, 0.943, 0.661], [3.219, 1.864, 6.271], [3.22, 1.902, 8.173], [4.837, 0.935, 8.789], [4.803, 0.949, 5.717], [1.634, 4.66, 1.284], [1.627, 4.619, 3.227], [3.231, 3.721, 3.772], [3.271, 3.752, 0.621], [1.611, 4.643, 6.262], [1.642, 4.633, 8.222], [3.23, 3.723, 8.782], [3.23, 3.678, 5.657], [0.002, 1.867, 11.335], [0.036, 1.889, 13.236], [1.629, 0.923, 13.781], [1.575, 0.91, 10.764], [-1.624, 4.655, 11.316], [-1.625, 4.655, 13.215], [-0.007, 3.747, 13.795], [-0.04, 3.706, 10.77], [3.225, 1.878, 11.305], [3.19, 1.9, 13.243], [4.823, 0.929, 13.795], [4.878, 0.955, 10.746], [1.624, 4.651, 11.308], [1.623, 4.613, 13.254], [3.233, 3.729, 13.818], [3.268, 3.75, 10.672], [0.012, 1.858, 16.379], [0.001, 1.762, 18.491], [1.619, 0.921, 19.046], [1.718, 0.882, 15.655], [-0.0, 1.841, 21.67], [0.001, 1.854, 23.645], [1.639, 0.928, 24.22], [1.62, 0.92, 21.019], [-1.621, 4.677, 16.346], [-1.71, 4.724, 18.304], [-0.002, 3.763, 19.064], [-0.003, 3.842, 15.683], [-1.635, 4.66, 21.674], [-1.631, 4.658, 23.623], [0.002, 3.746, 24.216], [0.0, 3.728, 21.186], [3.219, 1.859, 16.384], [3.224, 1.864, 18.379], [4.835, 0.92, 19.038], [4.741, 0.888, 15.72], [3.23, 1.87, 21.621], [3.23, 1.875, 23.579], [4.82, 0.927, 24.224], [4.837, 0.921, 21.013], [1.62, 4.669, 16.35], [1.707, 4.719, 18.307], [3.228, 3.743, 18.989], [3.23, 3.722, 15.721], [1.636, 4.661, 21.672], [1.634, 4.659, 23.621], [3.229, 3.718, 24.253], [3.229, 3.731, 20.975], [0.004, 1.853, 26.847], [0.005, 1.764, 28.964], [1.619, 0.917, 29.53], [1.724, 0.887, 26.157], [-1.618, 4.676, 26.821], [-1.706, 4.726, 28.776], [-0.002, 3.765, 29.539], [0.004, 3.843, 26.177], [3.229, 1.855, 26.868], [3.228, 1.862, 28.866], [4.841, 0.924, 29.524], [4.737, 0.886, 26.162], [1.623, 4.676, 26.829], [1.711, 4.724, 28.791], [3.235, 3.745, 29.472], [3.229, 3.717, 26.221]]}, "run_times": ["r²SCAN+rVV10 relaxation of a strained layer in VASP, 2 runs (32 atoms): 1,361 to 2,769 s each on 16 vCPUs (AMD EPYC, Intel Xeon).", "r²SCAN and HSE06 levels of a strained layer in VASP, 2 runs (32 atoms): 2,759 to 3,333 s each on 16 vCPUs (AMD EPYC, Intel Xeon).", "r²SCAN levels of a strained layer, without and with spin–orbit coupling, in VASP, 2 runs (32 atoms): 711 to 1,270 s each on 16 vCPUs (AMD EPYC).", "r²SCAN relaxation of the superlattice in VASP, 2 runs (96 atoms): 1,680 to 1,706 s each on 60 vCPUs (AMD EPYC, Intel Xeon)."]}